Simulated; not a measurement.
{"formula": "La2SiO5", "space_group": "P2_1/c", "property": "surface energy and band edges", "of": {"face": "(1 0 2)", "termination": "2 O, with O at 0.13 Å beneath it as cut"}, "method": {"name": "r²SCAN on a slab, with HSE06 for the band edges that are marked so", "program": "dft", "known_error": "In our tests on ten faces, ionisation energies were on average 0.4 eV off in HSE06 and 0.8 in r²SCAN, and up to 1.1 and 1.7 too low (MgO), and seven faces' affinities 0.3 and 0.4 eV off on average, and up to 0.9 and 1.2; the surface energy is untested."}, "notes": ["The band edges are the crystal's own, and leave out the face's states in the gap.", "The cut breaks 11.2 La–O (2.45 to 2.72 Å) and 2.8 Si–O (1.63 Å) bonds per nm², for the two new faces together.", "The slab is bare and stoichiometric. A learned potential (PET-OMat) chose its cut and starting positions, from which r²SCAN relaxed it, with its middle held. A reconstruction may have been missed.", "The remaining notes are on the crystal's structure and ground state.", "A crystal with this formula and space group has been made, but this one began from another, predicted structure, and needn't have the same arrangement of atoms.", "The gap in r²SCAN is typically 20 to 30% too narrow, by our tests."], "caution": "Some of these results are doubtful; see the notes after them.", "values": {"surface_energy_J_per_m2": 0.67, "ionisation_energy_eV": 6.28, "electron_affinity_eV": 1.3, "ionisation_energy_hse06_eV": 7.03, "electron_affinity_hse06_eV": 0.95, "gap_at_face_eV": 4.28, "filled_surface_states_above_valence_top_eV": 0.56, "empty_surface_states_below_conduction_bottom_eV": 0.14, "tensile_surface_stress_averaged_over_directions_N_per_m": 0.3, "outer_atoms_move_out_from_slab_middle_A": {"O": {"least": -0.29, "greatest": 0.11}}}, "structure": {"cell": {"a": 4.28, "b": 10.501, "c": 10.494, "beta": 90.72}, "sites": [["La", "4e", 0.2398, 0.0626, 0.139], ["La", "4e", 0.2447, 0.7081, 0.0787], ["Si", "4e", 0.3325, 0.1359, 0.7004], ["O", "4e", 0.2322, 0.2476, 0.2987], ["O", "4e", 0.2336, 0.5137, 0.2216], ["O", "4e", 0.2471, 0.5973, 0.4821], ["O", "4e", 0.2617, 0.1863, 0.5557], ["O", "4e", 0.2928, 0.6339, 0.7675]], "relaxed_in": "r²SCAN", "starting_structure": "a calculated one from the Alexandria database", "slab": {"atoms": 192, "thickness_A": 19.8, "surface_cell": {"a": 10.5, "b": 13.63, "gamma": 90.0}}}, "ground_state": {"method": "r²SCAN", "program": "dft", "energy_above_hull_meV_per_atom": 66, "magnetic_order": "none"}, "notes_on_the_results": {"notes": ["Relaxing forms new Si–O bonds of 1.67 Å in place of severed ones.", "The lowest of the face's empty states lies only 1.43 eV under the vacuum level, and so may reach well outside the face.", "The remaining notes are on the crystal's structure and ground state.", "The crystal lies 66 meV per atom above another structure of this formula, one from the Materials Project in space group P2_1/c too but with its atoms arranged differently."]}, "run_times": {"this_property": ["The learned potential PET-OMat, first guess at the structure, which DFT may not use (32 atoms): 9 s on 4 vCPUs (Intel Xeon).", "The learned potential PET-OMat, screening and relaxations of candidate slabs, 3 runs (at most 128 atoms): from 4.1 min (1 face) to 16 min (13 faces) on 16 vCPUs (AMD EPYC), summing to 28 min.", "r²SCAN relaxation in a fixed cell, 9 runs (4 k-points, cell with vacuum): from 66 s (96 atoms, 6 steps) to 7.8 min (160 atoms, 9 steps) on 16 vCPUs (Intel Xeon), summing to 29 min.", "r²SCAN single point, 13 runs (cell with vacuum): from 28 s (128 atoms, 2 k-points) to 2.6 min (192 atoms, 4 k-points) on 16 vCPUs (Intel Xeon), summing to 18 min.", "r²SCAN single point, 3 runs (32 atoms): from 18 s (28 k-points) to 30 s (32 k-points) on 4 vCPUs, summing to 71 s.", "r²SCAN single point with band energies, 4 runs (4 k-points, cell with vacuum): from 7.4 min (160 atoms, bands at 14 k-points) to 10 min (192 atoms, bands at 12 k-points) on 16 vCPUs (Intel Xeon), summing to 34 min.", "r²SCAN single point with band energies, 2 runs (32 atoms, bands at 1 k-point): 12 s (12 k-points) and 14 s (20 k-points) on 4 vCPUs (Intel Xeon).", "HSE06 single point with band energies (32 atoms, 12 k-points, bands at 3 k-points): 60 s on 16 vCPUs (Intel Xeon).", "HSE06 single point, 4 runs (cell with vacuum): from 4.1 min to 8.6 min (both of those: 128 atoms, 2 k-points) on 16 vCPUs (Intel Xeon), summing to 26 min.", "Together these used 36 vCPU-hours.", "These runs were for 5 cuts of its faces together."]}}